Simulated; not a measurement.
{"formula": "SbTeI", "space_group": "C2/m", "property": "relaxed structure and ground state", "method": {"name": "r²SCAN+D3", "program": "dft", "in_general": "The crystal is relaxed with density functional theory in a plane-wave PAW code, using r²SCAN+D3, with spin. That is r²SCAN, a meta-GGA functional, with the D3(BJ) correction for dispersion forces. DFT starts from a learned potential's guess (PET-MAD or PET-OMat) where that lies near the starting structure, and from the starting structure too where the guess goes far. A few collinear magnetic orders are tried wherever a moment survives, and the relaxation keeps the starting symmetry unless such an order lowers it. All this is at 0 K, for perfectly ordered crystals, without zero-point energy, spin–orbit coupling or a Hubbard U. D3 adds an attraction between pairs of atoms, whose strength goes by their elements and their numbers of neighbours. It is used with Becke–Johnson damping and without its three-body term. D4 has one, but its pair terms differ too, since they depend on charges and have other fitted numbers. In the binding between layers, chains or molecules, that difference outweighed the triples in about half of 38 crystals that we compared. For some elements the pairs' strength can change abruptly with the number of neighbours, which put steps of up to 75 meV per atom in the energies of their measured crystals as we scaled the cells. Such steps turned up with Cr, Mn, Fe, Co, Ni, Ge, Mo, Tc, Ru, Pd, In, Sn, W, Re, Tl and Pb, though seldom with some of them.", "caveats": ["Spin–orbit coupling, which is left out, may narrow this gap. In our tests on 207 iodides, pooled over methods from PBE and r²SCAN to hybrids and G₀W₀, it took 0.2 eV off the gap in the median, and up to 0.5.", "It is sometimes given in P-1, a subgroup of this structure's C2/m."]}, "structure": {"cell": {"a": 13.894, "b": 4.254, "c": 9.38, "beta": 129.12}, "sites": [["Sb", "4i", 0.1318, 0, 0.256], ["Te", "4i", 0.1768, 0, 0.5958], ["I", "4i", 0.4196, 0, 0.1361]], "relaxed_in": "r²SCAN+D3", "starting_structure": "a measured one from the Crystallography Open Database", "before_relaxation": {"space_group": "C2/m", "cell": {"a": 13.676, "b": 4.228, "c": 9.194, "beta": 128.59}, "sites": [["Sb", "4i", 0.1342, 0, 0.2534], ["Te", "4i", 0.174, 0, 0.5944], ["I", "4i", 0.4184, 0, 0.1365]]}}, "values": {"volume_Å3_per_atom": 35.84, "density_g_per_cm3": 5.81, "formation_energy_eV_per_atom": -0.258, "band_gap_eV": 0.94, "least_direct_gap_eV": 1.33, "magnetic_order": "none"}, "measured": ["Measured at an unlisted temperature: a = 13.676 Å, b = 4.228 Å, c = 9.194 Å and β = 128.59° (Ibanez et al., Journal of Solid State Chemistry, 1983; COD 1008205). The relaxed volume is 3.5% larger. In the measured cell, the relaxed fractional coordinates put every atom within 0.06 Å of its measured place."], "notes_on_the_results": {"notes": ["Relaxed SbTeI: space group C2/m, 6 atoms in the primitive cell, 35.84 Å³ per atom, 5.81 g/cm³", "Neighbours: Sb has 3 Te (1 at 2.83 and 2 at 2.98 Å) and 2 I at 3.21 Å [SbTe₃I₂ square pyramid]. Te has 3 Sb (1 at 2.83 and 2 at 2.98 Å). I has 2 Sb at 3.21 Å (83° apart). The shortest Sb–Sb distance is 3.78 Å.", "The strongest bonds, judged by their lengths, form chains, and the shortest contact between those is Sb–Sb at 3.78 Å.", "Formation energy: −0.258 eV per atom, from rhombohedral Sb (space group R-3m), trigonal Te (space group P3_121) and solid I₂ (space group Cmce).", "Magnetism: no moments survive from a start with parallel spins.", "Band gap (r²SCAN+D3): 0.94 eV, indirect, from a point near k = (0, 0.15, 0.01) to a point near k = (0.3, 0, 0.37). The least direct gap is 1.33 eV, at a point near k = (0.37, 0, 0.34). Spin–orbit coupling, which is left out, may narrow this gap. In our tests on 207 iodides, pooled over methods from PBE and r²SCAN to hybrids and G₀W₀, it took 0.2 eV off the gap in the median, and up to 0.5. Here k is in the reciprocal axes of the conventional cell."]}, "run_times": {"this_calculation": ["r²SCAN+D3 single point (6 atoms, 48 k-points, spin-polarised): 17 s on 4 vCPUs (AMD EPYC).", "r²SCAN+D3 relaxation (6 atoms, 81 k-points, 12 steps): 59 s on 4 vCPUs (AMD EPYC).", "r²SCAN+D3 relaxation (6 atoms, 200 k-points, 4 steps): 13 s on 16 vCPUs (AMD EPYC).", "r²SCAN+D3 single point with band energies, 4 runs (6 atoms, 48 k-points): from 7 s (bands at 35 k-points) to 13 s (bands at 88 k-points) on 4 vCPUs, summing to 39 s.", "s-dftd3, D3 dispersion energies at several volumes (6 atoms): 1 s on 4 vCPUs (AMD EPYC).", "Together these used 11 vCPU-minutes."]}}